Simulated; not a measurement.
{"formula": "ZnSiO3", "space_group": "C2/c", "property": "point defect", "of": {"defect": "N on O's site", "site": ["O", "8f", 0.1448, 0.4735, 0.4737]}, "method": {"name": "HSE06 supercell at one k-point, with the atoms held where r²SCAN left them after a search in PBEsol, and corrected for its size", "program": "VASP 6.6.1, with our DFT code for the band gap and the permittivities, and pydefect 0.10.1 for the correction", "known_error": "Only two deep acceptors' levels were checked, which were 0.06 and 0.13 eV deeper than measured."}, "notes": ["Each charge's spin was chosen in PBEsol, at a k-point that splits degenerate levels, so a higher one may be the true one. Only the nearest neighbours are listed, so longer bonds may be left out.", "The remaining notes are on the crystal's structure and ground state.", "The measured crystal that matches it was made under high pressure, and may be only metastable at normal pressure.", "The gap in r²SCAN is typically 20 to 30% too narrow, by our tests."], "caution": "Some of these results are doubtful; see the notes after them.", "values": {"host_band_gap_eV": 5.54, "stable_charges": [1, 0, -1], "transition_levels": [{"charges": "+1/0", "above_valence_band_eV": 0.92, "below_conduction_band_eV": 4.62}, {"charges": "0/-1", "above_valence_band_eV": 2.27, "below_conduction_band_eV": 3.28}]}, "structure": {"cell": {"a": 9.8, "b": 9.204, "c": 5.294, "beta": 111.72}, "sites": [["Zn", "4e", 0, 0.109, 0.25], ["Zn", "4e", 0, 0.766, 0.25], ["Si", "8f", 0.1976, 0.4154, 0.2334], ["O", "8f", 0.1207, 0.2606, 0.1253], ["O", "8f", 0.1231, 0.0865, 0.644], ["O", "8f", 0.1448, 0.4735, 0.4737]], "relaxed_in": "r²SCAN", "starting_structure": "a measured one from the Crystallography Open Database"}, "ground_state": {"method": "r²SCAN", "program": "our DFT code", "energy_above_hull_meV_per_atom": 28, "magnetic_order": "none"}, "notes_on_the_results": {"notes": ["Charges from +1 to −1 were calculated, in a supercell of 80 atoms whose images lie 9.8 Å apart. There, at one mean-value k-point, away from Γ, VASP relaxed ten defect structures with PBEsol, and then, with r²SCAN, the best at each charge that the defect held. A relaxation stops, often at its first step in the second functional, once it is predicted to gain under 4 meV more in the first or 8 meV in the second, and that gain is counted. One that runs out of steps may have up to 50 meV left. The size correction (after Kumagai and Oba) uses a static permittivity of 6.1 to 9.9 by axis. Of three sites it is on the one that is lowest at a charge of −1, by 0.07 and 0.41 eV in PBEsol. Its other charges were started only there, and on another site its levels may differ.", "VASP then ran HSE06 on three of the defect's structures and on the perfect cell, with the atoms held. Those are the states that were stable in r²SCAN or might become so, and the hybrid hasn't tested any other charge. The valence-band top is the perfect cell's highest level, moved by r²SCAN's step from its k-point to the true top, and the gap of 5.5 eV is HSE06's by our DFT code.", "As the Fermi level rises through the gap, the defect's charge goes from +1 to 0, then −1. (+1/0) lies 0.92 eV above the valence-band top and 4.62 eV below the conduction-band bottom. (0/−1) lies 2.27 eV above the valence-band top and 3.28 eV below the conduction-band bottom.", "Counting from the valence-band top, the study from r²SCAN's energies, in the same gap, has (+1/0) at 1.15 eV; (0/−1) at 2.36 eV.", "At a charge of −1, it has 2 Si at 1.68 Å and 1 Zn at 2.00 Å, where O had 2 Si at 1.63 Å, and lies 0.4 Å off the site, and one Zn atom has moved 0.9 Å towards the defect's site. At a charge of 0, with one unpaired electron and 78% of the atoms' spin on one N, it has 2 Si at 1.77 Å and 1 Zn at 2.14 Å, where O had 2 Si at 1.63 Å, and lies 0.4 Å off the site, and one Zn atom has moved 0.8 Å towards the defect's site. At a charge of +1, with two unpaired electrons and 71% of the atoms' spin on one N, it has 2 Si at 1.77 Å, where O had 2 Si at 1.63 Å.", "At a charge of +1, HSE06 leaves a force of 1.2 eV/Å, net of any in the perfect cell, on an atom, so that state might gain up to some tenths of an eV by relaxing.", "HSE06 often makes so wide a gap too narrow, by a few tenths of an eV or, in the widest, by over 2 eV, so levels may lie further from one edge or both than is given, and one just inside the true gap may be missed."]}, "run_times": {"this_property": ["Our DFT code, r²SCAN single point (20 atoms, 45 k-points): 14 s on 4 vCPUs (Intel Xeon Platinum 8259CL).", "Our DFT code, HSE06 single point with band energies (20 atoms, 24 k-points, bands at 1 k-point): 40 s on 16 vCPUs (AMD EPYC).", "Our DFT code, r²SCAN single point with band energies (20 atoms, 90 k-points, bands at 4 k-points): 15 s on 4 vCPUs (AMD EPYC).", "Our DFT code, r²SCAN DFPT Γ-point phonons, permittivity and Born charges with their ground state (20 atoms, 45 k-points, further k-points of its own for the field's response): 4 s on one H100 GPU.", "pydefect, finite-size charge corrections, 11 runs: 2 to 3 s each on 4 vCPUs (AMD EPYC), summing to 26 s.", "Its runs, timed or not, include those on the perfect crystal, and the semilocal search for the defect's structures."]}}